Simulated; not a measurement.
{"material": "amorphous Ge₂₉Ga₁₄Se₄₀Te₁₇", "nominal_atomic_percent": {"Ga": 14.0, "Ge": 29.0, "Se": 40.0, "Te": 17.0}, "how_its_cells_were_made": "A learned potential (a NEP) cooled 6 melts of about 100 atoms (starting temperature 1200 K) at 0.7 K/ps, under 0.3 GPa, and another, PET-MAD, annealed them. VASP, in r²SCAN+rVV10 without spin, then relaxed each glass's atoms and volume at 0 K. The melts were cooled under a load, which was chosen to bring six trial glasses near their measured densities. So fast a quench leaves more disorder than a real glass has, and the composition may really crystallise or unmix.", "cell": "Number 3 of 6. One cell's values scatter about the glass's.", "atoms_in_the_cell": {"Ga": 14, "Ge": 29, "Se": 40, "Te": 17}, "structure": {"method": "A learned potential's quench, last relaxed in r²SCAN+rVV10 by our DFT code.", "cubic_cell_side_angstrom": 14.12, "positions_angstrom": {"Ga": [[3.79, 11.85, 9.69], [0.21, 8.56, 13.88], [6.0, 0.16, 8.25], [4.68, 2.95, 5.94], [0.69, 13.53, 11.44], [10.67, 6.83, 0.47], [13.78, 5.75, 12.62], [4.13, 9.61, 1.56], [8.9, 1.44, 10.12], [13.24, 12.68, 4.6], [13.87, 13.9, 1.14], [2.94, 6.15, 0.53], [4.13, 6.93, 7.09], [6.37, 12.49, 2.35]], "Ge": [[3.33, 13.65, 0.02], [7.1, 11.42, 10.86], [9.53, 11.86, 5.02], [1.62, 10.25, 7.25], [10.09, 13.65, 3.05], [4.13, 4.84, 10.9], [5.97, 10.13, 6.9], [2.96, 11.32, 13.37], [2.75, 8.16, 10.86], [13.16, 2.33, 8.99], [12.27, 5.77, 4.18], [7.11, 3.52, 8.84], [7.69, 4.63, 12.39], [6.17, 2.37, 2.97], [12.53, 1.98, 5.2], [1.36, 2.77, 13.65], [0.78, 5.25, 7.03], [10.06, 3.66, 12.39], [9.66, 9.31, 9.83], [12.79, 9.25, 5.13], [6.62, 5.15, 0.52], [11.03, 12.77, 9.25], [11.55, 6.92, 7.66], [11.33, 1.1, 13.05], [8.71, 5.38, 2.99], [2.02, 2.02, 3.33], [8.54, 12.29, 13.76], [10.44, 10.62, 12.97], [6.2, 5.8, 4.59]], "Se": [[5.19, 12.64, 6.58], [11.03, 1.84, 3.38], [0.8, 3.92, 11.65], [4.8, 2.33, 8.28], [12.51, 12.38, 2.35], [0.36, 0.56, 5.09], [4.96, 10.15, 13.44], [11.21, 5.1, 2.14], [1.54, 10.29, 0.87], [3.91, 1.12, 4.59], [11.43, 2.15, 7.21], [13.21, 12.98, 13.11], [8.3, 0.6, 7.94], [2.03, 13.8, 2.03], [4.02, 6.78, 12.57], [9.92, 13.75, 11.33], [10.18, 3.45, 9.97], [11.5, 12.68, 6.19], [10.48, 6.08, 5.69], [4.58, 11.19, 3.25], [8.18, 11.04, 1.69], [13.79, 4.05, 4.78], [0.61, 10.71, 4.89], [13.86, 7.49, 3.96], [2.84, 6.27, 9.09], [11.33, 5.89, 12.43], [1.9, 11.35, 11.22], [5.34, 13.48, 10.49], [2.45, 0.94, 12.33], [0.23, 7.89, 11.56], [12.78, 8.95, 7.49], [0.49, 6.32, 0.75], [3.92, 7.4, 2.29], [6.49, 6.78, 6.9], [6.97, 3.46, 5.21], [8.32, 7.08, 1.08], [9.61, 0.25, 0.67], [8.15, 3.42, 1.55], [9.57, 7.15, 8.92], [3.61, 9.16, 6.15]], "Te": [[5.26, 9.7, 9.54], [1.38, 2.82, 7.77], [5.79, 0.08, 0.33], [11.9, 9.15, 0.68], [7.41, 0.18, 3.97], [3.47, 5.17, 5.17], [13.36, 2.34, 1.07], [2.64, 12.86, 7.55], [3.55, 3.59, 0.79], [10.5, 9.61, 4.04], [8.61, 11.27, 8.46], [8.52, 8.9, 12.13], [13.97, 13.63, 9.03], [11.88, 10.48, 10.64], [6.75, 2.32, 11.46], [6.61, 5.9, 10.28], [13.05, 5.37, 9.01]]}}, "density": {"method": "The volume that VASP's r²SCAN+rVV10 gave after the learned potential's quench.", "known_error": "It was about 4% under the measured density in 32 chalcogenide glasses and films.", "g_per_cm3": 4.96}, "thermal_conductivity": {"method": "Calculated by the harmonic theory of Allen and Feldman, in r²SCAN+rVV10 without spin, by our plane-wave PAW DFT code. That relaxed the cell's atoms again at its volume, to 0.003 eV/Å, and found its force constants by perturbation theory, at 420 eV and Γ. They were interpolated to 4×4×4 wavevectors, with the long-ranged forces of the Born charges. A mode's diffusivity sums its couplings to the others by the heat flux, and we gave that sum's delta function a Gaussian's standard deviation of 0.39 meV, which is four spacings of the lower half of the modes. The modes have Bose–Einstein statistics, and the structure is frozen at every temperature. Anharmonicity, the long free paths of sound waves, any electrons' heat and a film's interfaces are left out.", "known_error": "It usually reads low, and it failed its check on changes. For about 35 chalcogenide glasses and films at room temperature, it gave a median of about 0.75 of the measured value, and 0.6 to 1.15 for eight in ten. Most bulk selenides read about 0.7, as did Ge₂Sb₂Te₅, the best-measured film, while one laboratory's films and two Te-rich glasses mostly read high. It followed the changes among bulk Ge–Ga–Se glasses, but among like tellurides it did worse than assuming none. Other temperatures are unchecked, and many such glasses soften or crystallise below 600 K.", "at_300_k_w_per_m_k": 0.189, "along_x_y_and_z_at_300_k_w_per_m_k": [0.184, 0.21, 0.172], "by_temperature_w_per_m_k": {"100 K": 0.17, "150 K": 0.181, "200 K": 0.185, "250 K": 0.187, "300 K": 0.189, "400 K": 0.19, "500 K": 0.191, "600 K": 0.191}}, "dielectric_response": {"method": "Perturbation theory in r²SCAN+rVV10 by our DFT code, on one shifted k-point, with the ions' part from the harmonic modes at Γ. One soft mode can dominate that part in a cell.", "known_error": "These weren't checked against measurements, and defect levels in a quenched cell's gap can inflate them. In 99 chalcogenide cells the electronic constant was a median 6% above that of a method in VASP, and the static one 9%. In this cell, the program warned that the k-points may be too few for this response.", "electronic_dielectric_constant": 10.6, "static_dielectric_constant": 20.6, "mean_born_charges_e": {"Ga": 2.53, "Ge": 2.27, "Se": -1.96, "Te": -1.33}}, "run_times": ["r²SCAN+rVV10 relaxation, perturbation theory with a field and Allen–Feldman sums in our DFT code (100 atoms): 3,384 s on 16 vCPUs (AMD EPYC)."]}